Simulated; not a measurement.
{"formula": "Sr2CrPt4Ge3", "space_group": "P-4m2", "property": "magnetic ground state among collinear orders", "method": {"name": "r²SCAN", "program": "dft", "known_error": "On metals of V to Ni other than oxides and halides in our tests, it told rightly whether a magnet has a net moment or is an antiferromagnet in 82 of 96, made strong magnets' net moments 14% too large on average, and gave moments to 13 of 22 that have no magnetic order. Its competing phases and elements may have used any of our builds. Put on one zero, their energies agreed within 0.13 meV per atom in nine of ten, but about one magnetic run in fifty ended in another state."}, "notes": ["The moments are spins alone, and a site's is that within a sphere whose radius is about 0.4 of its atom's shortest bond.", "The values with spin–orbit coupling rest on a further run, with no atom moved and the spins started along c. All the others leave it out.", "r²SCAN puts the magnetic metals Cr, Fe and Co too low in energy beside many of their compounds, so one that has been made can seem unstable, most of all where that element is among its competing phases.", "Plain r²SCAN's moments in the antiferromagnetic metals that we tested were about right where the measured ones are large, but 1 to 2 μB too high where those are about 2 μB or less. Plain r²SCAN also gives moments, small or large, to many metals that have no magnetic order."], "caution": "Some of these results are doubtful; see the notes after them.", "structure": {"cell": {"a": 4.305, "c": 10.563}, "sites": [["Sr", "2g", 0, 0.5, 0.2507], ["Cr", "1a", 0, 0, 0], ["Pt", "1c", 0.5, 0.5, 0.5], ["Pt", "1d", 0, 0, 0.5], ["Pt", "2g", 0, 0.5, 0.8662], ["Ge", "1b", 0.5, 0.5, 0], ["Ge", "2g", 0, 0.5, 0.6297]], "relaxed_in": "r²SCAN", "starting_structure": "a calculated one from the Alexandria database"}, "values": {"magnetic_order": "antiferromagnetic", "kind_of_order_is_decided_in_this_method": true, "net_moment_μB_per_formula_unit": 0.0, "site_moments_μB": {"Cr": [3.35, -3.35]}, "with_spin_orbit": {"sizes_of_spin_moments_μB": {"Cr": 3.32}}, "without_it_on_the_same_k_points": {"sizes_of_spin_moments_μB": {"Cr": 3.35}}, "list_of_orders": [{"order": "spins opposed in all of the Cr–Cr pairs at 4.34 Å and none at 10.47 Å", "energy_meV_per_magnetic_atom": -166}, {"order": "the ground state's order (spins opposed in all of the Cr–Cr pairs at 4.34 Å and all at 10.47 Å)", "energy_meV_per_magnetic_atom": -165}, {"order": "spins opposed in half of the Cr–Cr pairs at 4.34 Å and none at 10.47 Å", "energy_meV_per_magnetic_atom": -76}, {"order": "spins opposed in half of the Cr–Cr pairs at 4.34 Å and all at 10.47 Å", "energy_meV_per_magnetic_atom": -64}, {"order": "parallel spins", "energy_meV_per_magnetic_atom": 0}]}, "ground_state": {"method": "r²SCAN", "program": "dft", "energy_above_hull_meV_per_atom": 55}, "notes_on_the_results": {"notes": ["By their coarse meshes of k-points, the list's energies can be several meV off.", "Spins are opposed in all of the Cr–Cr pairs at 4.30 Å and in none at 6.09 Å. The spins form alternating (111) layers, 2.9 Å apart.", "This is the lowest state found from six collinear starts. The list's distances and energies, per Cr, are from rougher runs with fewer k-points, on the structure relaxed from parallel spins. With the two compared states relaxed and with the full k-points, this state lies 197 meV per Cr below parallel spins. The order that is lowest in the list has no final run to set against this one, so the pattern of the opposed spins is in doubt. The list leaves out further states, from −5.2 up."]}}